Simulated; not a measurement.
{"formula": "Lu2O3", "space_group": "P-3m1", "property": "elastic stiffness", "method": {"name": "r²SCAN, from the stresses under strains of about 1% with the atoms relaxed, at 0 K", "program": "dft", "known_error": "In our tests of r²SCAN on semiconductors and insulators without moments, the bulk modulus was typically 6% from the measured one (167 crystals), and the shear modulus 4%, mostly too high (57)."}, "notes": ["The constants are the independent ones, in Voigt's notation, with x along a and y in the plane of a and b.", "The first three moduli are a polycrystal's, as Hill's means of Reuss's and Voigt's bounds, and they give the sound speeds and the Debye temperature. The hydrostatic bulk modulus is a single crystal's, in the limit of zero pressure. The minimum conductivity is Cahill's estimate of what vibrations alone would carry in the same solid fully disordered, at high temperature, and isn't the crystal's.", "An elastically stable crystal can still have unstable vibrations.", "The remaining notes are on the crystal's structure and ground state.", "The gap in r²SCAN is typically 20 to 30% too narrow, by our tests."], "caution": "Some of these results are doubtful; see the notes after them.", "values": {"bulk_modulus_GPa": 166, "shear_modulus_GPa": 49.5, "young_modulus_GPa": 135, "poisson_ratio": 0.36, "elastically_stable": true, "elastic_constants_GPa": {"C11": 281, "C12": 160, "C13": 112, "C33": 204, "C44": 90.9, "C14": 61.7}, "density_g_per_cm3": 10.4, "hydrostatic_bulk_modulus_GPa": 162, "bulk_modulus_bounds_GPa": [162, 171], "shear_modulus_bounds_GPa": [25.3, 73.8], "universal_anisotropy_index": 9.6, "bulk_over_shear_modulus": 3.36, "young_moduli_along_x_y_z_GPa": [65.5, 65.5, 147], "linear_compressibilities_along_x_y_z_per_TPa": [1.42, 1.42, 3.34], "longitudinal_sound_speed_km_per_s": 4.72, "transverse_sound_speed_km_per_s": 2.18, "mean_sound_speed_km_per_s": 2.46, "debye_temperature_K": 314, "minimum_lattice_thermal_conductivity_W_per_m_K": 0.93}, "measured": ["Measured on Lu2O3 (Mn2O3 type, Ia-3): Debye temperature 376.1 K (polycrystal, 293 K, from elastic constants, 96% dense).", "Measured on Lu2O3 (Ia-3): Poisson's ratio 0.287 (293 K).", "Measured on Lu2O3 (Mn2O3 type, Ia-3): Poisson's ratio 0.287 (polycrystal, 293 K, 96% dense, resonance).", "Measured on Lu2O3 (Ia-3): Poisson's ratio 0.3 (ceramic).", "Measured on Lu2O3 (Ia-3): Young's modulus 200 GPa (ceramic).", "Measured on Lu2O3 (Ia-3): Young's modulus 178 GPa (ceramic).", "Measured on Lu2O3 (cubic, Ia-3): Young's modulus 180 GPa.", "Measured on Lu2O3 (Mn2O3 type, Ia-3): bulk modulus 139.74 GPa (polycrystal, 293 K, adiabatic, 96% dense, resonance).", "Measured on Lu2O3 (phase not stated): density 9.42 g/cm³ (cubic).", "Measured on Lu2O3 (Ia-3): density 9.41 g/cm³.", "Measured on Lu2O3 (cubic, Ia-3): density 9.42 g/cm³ (293 K).", "Measured on Lu2O3 (Mn2O3 type, Ia-3): longitudinal speed of sound 5.073 km/s (polycrystal, 293 K, 96% dense, resonance).", "Measured on Lu2O3 (Mn2O3 type, Ia-3): shear modulus 69.31 GPa (polycrystal, 293 K, 96% dense, resonance).", "Measured on Lu2O3 (Mn2O3 type, Ia-3): transverse speed of sound 2.772 km/s (polycrystal, 293 K, 96% dense, resonance)."], "structure": {"cell": {"a": 3.566, "c": 5.756}, "sites": [["Lu", "2d", "1/3", "2/3", 0.2494], ["O", "1a", 0, 0, 0], ["O", "2d", "1/3", "2/3", 0.6461]], "relaxed_in": "r²SCAN", "starting_structure": "a calculated one from the Materials Project"}, "ground_state": {"method": "r²SCAN", "program": "dft", "energy_above_hull_meV_per_atom": 81, "magnetic_order": "none"}, "notes_on_the_results": {"notes": ["The crystal is so anisotropic that its polycrystal's shear modulus, and what follows from that, is only a rough guide.", "The remaining notes are on the crystal's structure and ground state.", "The crystal lies 81 meV per atom above another structure of this formula, a measured one (COD 1537844) in space group Ia-3."]}, "run_times": {"this_property": ["r²SCAN relaxation in a fixed cell for the elastic constants, 4 runs (5 atoms, 320 k-points, 4 steps): 16 to 18 s each on 4 vCPUs (AMD EPYC), summing to 66 s."]}}